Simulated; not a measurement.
{"formula": "BaF2", "space_group": "Fm-3m", "property": "relaxed structure and ground state", "method": {"name": "LAK", "program": "VASP 6.6.1", "in_general": "The crystal is relaxed with density functional theory in VASP, a plane-wave PAW code, using LAK, a meta-GGA functional, with spin. DFT starts from a learned potential's guess (PET-MAD or PET-OMat) where that lies near the starting structure, and from the starting structure too where the guess goes far. A few collinear magnetic orders are tried wherever a moment survives, and the relaxation keeps the starting symmetry unless such an order lowers it. All this is at 0 K, for perfectly ordered crystals, without zero-point energy, spin–orbit coupling, a Hubbard U or long-range dispersion forces. VASP gives the energies, forces and stresses, and our own optimiser moves the atoms and the cell, with the stress corrected for the finite cutoff."}, "structure": {"cell": {"a": 6.226}, "sites": [["Ba", "4a", 0, 0, 0], ["F", "8c", 0.25, 0.25, 0.25]], "relaxed_in": "LAK", "starting_structure": "a measured one from the Crystallography Open Database", "before_relaxation": {"space_group": "Fm-3m", "cell": {"a": 6.2}, "sites": [["Ba", "4a", 0, 0, 0], ["F", "8c", 0.25, 0.25, 0.25]]}}, "values": {"volume_Å3_per_atom": 20.11, "density_g_per_cm3": 4.83, "formation_energy_eV_per_atom": -4.276, "band_gap_eV": 6.93, "least_direct_gap_eV": 7.03, "magnetic_order": "none"}, "measured": ["Measured at an unlisted temperature: a = 6.200 Å (Wyckoff, Crystal Structures, volume 1, 1963; COD 9009004). The relaxed volume is 1.3% larger."], "notes_on_the_results": {"notes": ["Relaxed BaF₂: space group Fm-3m, 3 atoms in the primitive cell, 20.11 Å³ per atom, 4.83 g/cm³", "Neighbours: Ba has 8 F at 2.70 Å [BaF₈ cube]. F has 4 Ba at 2.70 Å.", "Formation energy: −4.276 eV per atom, from bcc Ba (space group Im-3m) and F₂ molecules.", "Magnetism: no moments survive from a start with parallel spins.", "Band gap (LAK): 6.93 eV, indirect, from a point near k = (0.46, 0.46, 0) to Γ. The least direct gap is 7.03 eV, at Γ. Here k is in the reciprocal axes of the conventional cell."]}, "run_times": {"this_calculation": ["VASP, LAK single point, 2 runs (3 atoms): 23 s (7×7×7 k-mesh) and 41 s (5×5×5 k-mesh, spin-polarised, light settings) on 4 vCPUs (AMD EPYC).", "The learned potential PET-OMat, finite-difference Hessian to precondition DFT's relaxation (3 atoms): 10 s on 4 vCPUs (AMD EPYC).", "VASP, LAK relaxation (3 atoms, 5×5×5 k-mesh, 3 steps): 74 s on 4 vCPUs (AMD EPYC).", "VASP, LAK single point with band energies (3 atoms, 5×5×5 k-mesh, bands at 57 k-points): 62 s on 4 vCPUs (Intel Xeon).", "Together these used 14 vCPU-minutes."]}}